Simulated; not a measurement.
{"formula": "CaAgSb", "space_group": "Pnma", "property": "point defect", "of": {"defect": "Fe on Ca's site"}, "method": {"name": "HSE06 supercell at one k-point, with the atoms held where r²SCAN left them after a search in PBEsol, and corrected for its size", "program": "VASP 6.6.1, with our DFT code for the band gap and the permittivities, and pydefect 0.10.1 for the correction", "known_error": "Twelve levels of V to Ni in five semiconductors, none an oxide or halide, lay 0.2 eV too near the valence band on average and up to 0.75."}, "notes": ["Charges from +2 to −2 were calculated, in a supercell of 48 atoms whose images lie 11.5 Å apart. There, at one mean-value k-point, away from Γ, VASP relaxed 25 defect structures with PBEsol, and then, with r²SCAN, the best at each charge that the defect held. A relaxation stops, often at its first step in the second functional, once it is predicted to gain under 4 meV more in the first or 8 meV in the second, and that gain is counted. One that runs out of steps may have up to 50 meV left. The size correction (after Kumagai and Oba) uses a static permittivity of 19 to 21 by axis.", "Where Fe has a partly filled d or f shell, its levels are less sure, since its structures and spins are r²SCAN's, and a hybrid too can misplace such a shell.", "An electron that might trap itself beside it wasn't sought. Places off the site weren't searched at a charge of 0, and so small an ion may lie lower at one. Only the nearest neighbours are listed, so longer bonds may be left out.", "The remaining notes are on the crystal's structure and ground state.", "A real form can lie above another if it is made at high pressure or temperature. DFT can also misrank two forms, as r²SCAN puts rutile above anatase, and hcp Co above bcc."], "caution": "The crystal's structure or ground state is in some doubt; see the notes after the results.", "structure": {"cell": {"a": 7.713, "b": 4.586, "c": 8.47}, "sites": [["Ca", "4c", 0.0223, 0.25, 0.1932], ["Ag", "4c", 0.1382, 0.25, 0.5634], ["Sb", "4c", 0.2566, 0.25, 0.8847]], "relaxed_in": "r²SCAN", "starting_structure": "a measured one from the Crystallography Open Database"}, "values": {"host_band_gap_eV": 0.42, "stable_charges": [0, -1], "transition_levels": [{"charges": "0/-1", "above_valence_band_eV": 0.15, "below_conduction_band_eV": 0.27}]}, "ground_state": {"method": "r²SCAN", "program": "our DFT code", "energy_above_hull_meV_per_atom": 7, "magnetic_order": "none"}, "notes_on_the_results": {"notes": ["VASP then ran HSE06 on three of the defect's structures and on the perfect cell, with the atoms held. Those are the states that were stable in r²SCAN or might become so, and the hybrid hasn't tested any other charge. The valence-band top is the perfect cell's highest level, moved by r²SCAN's step from its k-point to the true top, and the gap of 0.4 eV is HSE06's by our DFT code. These values leave out spin–orbit coupling, which narrows the ground state's gap by 0.07 eV.", "As the Fermi level rises through the gap, the defect's charge goes from 0 to −1. (0/−1) lies 0.15 eV above the valence-band top and 0.27 eV below the conduction-band bottom. No positive state was found to be stable in the gap.", "Counting from the valence-band top, the study from r²SCAN's energies, in the same gap, has (0/−1) at 0.04 eV.", "At a charge of 0, with four unpaired electrons and 94% of the atoms' spin on one Fe, it has 3 Sb at 2.69 to 2.76 Å and 2 Ag at 2.88 to 3.03 Å, where Ca had 5 Sb at 3.18 to 3.29 Å and 6 Ag at 3.26 to 3.67 Å, and lies 1.2 Å off the site. At a charge of −1, with three unpaired electrons and 97% of the atoms' spin on one Fe, it has 3 Sb at 2.67 to 2.78 Å, 2 Ag at 2.69 to 3.07 Å and 2 Ca at 3.10 to 3.23 Å, where Ca had 5 Sb at 3.18 to 3.29 Å and 6 Ag at 3.26 to 3.67 Å, and lies 1.6 Å off the site.", "In HSE06 some of the charge is in a band at a charge of −2, so that state is left out.", "The remaining notes are on the crystal's structure and ground state.", "The crystal lies 7 meV per atom above another structure of this formula, one built by analogy with a form of CaAgAs, in space group P-62m.", "In r²SCAN, a gap as narrow as this crystal's is often half the real one, or less."]}, "run_times": {"this_property": ["Our DFT code, r²SCAN single point (12 atoms, 45 k-points): 9 s on 4 vCPUs (AMD EPYC).", "Our DFT code, HSE06 single point with band energies, 4 runs (12 atoms, 54 k-points): from 2.4 min (bands at 4 k-points) to 4.7 min (bands at 13 k-points) on 16 vCPUs (AMD EPYC), summing to 13 min.", "Our DFT code, r²SCAN single point with band energies (12 atoms, 72 k-points, bands at 4 k-points): 13 s on 4 vCPUs (AMD EPYC).", "Our DFT code, r²SCAN DFPT Γ-point phonons, permittivity and Born charges with their ground state (12 atoms, 144 k-points, further k-points of its own for the field's response): 4.0 min on 16 vCPUs (AMD EPYC).", "pydefect, finite-size charge corrections, 28 runs: 2 to 3 s each on 4 vCPUs, summing to 61 s.", "Its runs, timed or not, include those on the perfect crystal, and the semilocal search for the defect's structures."]}}